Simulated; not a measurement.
{"formula": "NiAl2O4", "space_group": "P4_122", "property": "electronic permittivity and Born charges", "method": {"name": "HSE06 perturbation theory, with the ions held, on the structure from r²SCAN+U (U = 2.4 eV on Ni), in its magnetic order", "program": "dft", "known_error": "In our tests of HSE06 on 15 magnetic insulators, beside four in which it gave no value or didn't finish, the electronic permittivity was typically 6% from the measured one, and no crystal's mean error was much over 10%, except in two compounds of Eu, whose values were 20 and 51% too high."}, "notes": ["The indices and the reflectance, at normal incidence, hold well below the gap and above the vibrations, and the polarisability is by Clausius and Mossotti's relation.", "Tensors have x along a and y in the plane of a and b, and a Born tensor is that of the atom at its site's listed position, with a row for each direction of the field. An element's sites are numbered in the structure's order.", "The structure's stability wasn't tested in HSE06.", "The remaining notes are on the crystal's structure and ground state.", "In our tests on oxides of divalent Mn or Ni, the gap in r²SCAN with a U was mostly too narrow, by up to 1.8 eV.", "r²SCAN+U can choose the wrong magnetic order, or give one to a crystal that really has none."], "values": {"electronic_permittivity": 3.35, "refractive_index": 1.83, "principal_refractive_indices": [1.831, 1.831, 1.831], "birefringence": 0.0, "reflectance_below_the_gap": 0.086, "electronic_polarisability_Å3_per_formula_unit": 6.81, "electronic_permittivity_tensor": [[3.35, 0, 0], [0, 3.35, 0], [0, 0, 3.35]], "born_charges_e": [{"site": "Ni", "mean": 1.9, "tensor": [[1.95, 0, -0.07], [0, 1.8, 0], [-0.08, 0, 1.95]]}, {"site": "Al1", "mean": 2.97, "tensor": [[3.18, 0, 0.21], [0, 2.81, 0], [0.22, 0, 2.93]]}, {"site": "Al2", "mean": 2.96, "tensor": [[2.96, 0.01, -0.08], [0.01, 2.96, 0.08], [0.08, -0.08, 2.95]]}, {"site": "O1", "mean": -1.93, "tensor": [[-2.03, 0.01, -0.21], [0.06, -1.8, 0.07], [-0.25, 0.03, -1.95]]}, {"site": "O2", "mean": -1.99, "tensor": [[-1.84, -0.04, -0.05], [0, -2.16, -0.2], [-0.01, -0.16, -1.96]]}]}, "measured": ["Measured on Ni(AlO2)2 (Fd-3m): refractive index 1.875 (at 589 nm)."], "structure": {"cell": {"a": 5.699, "c": 7.998}, "sites": [["Ni", "4a", 0, 0.247, 0], ["Al", "4b", 0.5, 0.2457, 0], ["Al", "4c", 0.2551, 0.2551, 0.375], ["O", "8d", 0.0103, 0.2671, 0.7428], ["O", "8d", 0.2662, 0.4915, 0.9883]], "relaxed_in": "r²SCAN+U (U = 2.4 eV on Ni)", "starting_structure": "a calculated one from the Open Quantum Materials Database"}, "ground_state": {"method": "r²SCAN+U", "program": "dft", "energy_above_hull_meV_per_atom": 0, "magnetic_order": "antiferromagnetic"}, "run_times": {"this_property": ["HSE06 single point (56 atoms, 8 k-points, spin-polarised): 83 s on 16 vCPUs (AMD EPYC).", "HSE06 DFPT permittivity and Born charges with their ground state (56 atoms, 8 k-points, spin-polarised): 29 min on 32 vCPUs (AMD EPYC).", "Together these used 16 vCPU-hours."]}}